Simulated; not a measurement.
{"formula": "CsPbInBr4", "space_group": "I4mm", "property": "orbital make-up of the electronic states", "method": {"name": "r²SCAN+rVV10, with Löwdin's projections of the states", "program": "our DFT code", "known_error": "In our tests on 61 crystals, our DFT code and VASP agreed within 0.05 eV on a centre and 1 point on a share nine times in ten, but another choice of orbitals often changes a share by 10 to 60% of itself, and typically moves a centre by 0.1 eV, or by 0.3 for an early metal's d and 0.7 for a metal's p."}, "notes": ["Our DFT code projects the states on free atoms' orbitals, made orthogonal by Löwdin's method, and our own script averages over energy, so counts and shares are approximate.", "A shell's centre is the mean energy of the middle 80% of its filled states, over all its element's atoms, and its marks are the means around their 10% and 90% points. Its count includes its share of the bonds, so a formally empty shell has one too.", "Energies are from the valence-band top, and states are counted down to −17 eV. A shell may have gaps between its marks, so its centre is a mean and needn't be a level. Weight in a distant band can pull a mark far out, and the centre too.", "The shares of the highest filled and the lowest empty state are means over any states that are degenerate with them. Those within 0.3 eV can differ, since a flatter band nearby can outweigh that state.", "The rest of the states lies in shells that aren't named, such as most elements' outer s, or in no orbital, as between the atoms. Most metals' empty p shells aren't projected on, so their neighbours' counts and shares take in part of that weight.", "The empty d shell of Cs isn't projected on, so the other atoms' shares take in part of that weight.", "These states are calculated without spin–orbit coupling, which would split Br 4p, Cs 5p, In 5p and Pb 6p.", "The remaining notes are on the crystal's structure and ground state.", "Without spin–orbit coupling, the gap in r²SCAN+rVV10 of a halide of Tl or Pb is typically about 10% too narrow.", "With spin–orbit coupling a gap in r²SCAN+rVV10 is usually too narrow, so it needn't be nearer the real one than the gap without."], "structure": {"cell": {"a": 5.847, "c": 17.094}, "sites": [["Cs", "2a", 0, 0, 0], ["Pb", "2a", 0, 0, 0.3661], ["In", "2a", 0, 0, 0.7216], ["Br", "2a", 0, 0, 0.1998], ["Br", "2a", 0, 0, 0.553], ["Br", "4b", 0, 0.5, 0.3653]], "relaxed_in": "r²SCAN+rVV10", "starting_structure": "a calculated one from the Alexandria database"}, "values": {"filled_shells": {"Cs 5p": {"electrons_per_atom": 6.0, "centre_eV": -7.84, "lower_mark_eV": -7.9, "upper_mark_eV": -7.7}, "Pb 6s": {"electrons_per_atom": 1.9, "centre_eV": -6.86, "lower_mark_eV": -9.2, "upper_mark_eV": -1.0}, "Pb 6p": {"electrons_per_atom": 1.5, "centre_eV": null, "lower_mark_eV": null, "upper_mark_eV": -1.9}, "In 5s": {"electrons_per_atom": 2.0, "centre_eV": -2.9, "lower_mark_eV": -4.1, "upper_mark_eV": -0.8}, "In 5p": {"electrons_per_atom": 0.7, "centre_eV": null, "lower_mark_eV": null, "upper_mark_eV": -1.1}, "Br 4p": {"electrons_per_atom": 5.5, "centre_eV": -2.14, "lower_mark_eV": -3.7, "upper_mark_eV": -1.3}}, "shares_within_0.3_eV_of_the_valence_band_top_percent": {"Br 4p": 63, "Pb 6s": 25, "In 5s": 4, "Pb 6p": 4, "In 5p": 2, "the rest": 2}, "shares_within_0.3_eV_of_the_conduction_band_bottom_percent": {"Pb 6p": 76, "Br 4p": 6, "In 5p": 4, "the rest": 14}, "shares_of_the_highest_filled_state_percent": {"Br 4p": 66, "Pb 6s": 28, "In 5s": 3, "In 5p": 2, "Pb 6p": 1, "the rest": 1}, "shares_of_the_lowest_empty_state_percent": {"Pb 6p": 83, "Br 4p": 3, "the rest": 14}}, "ground_state": {"method": "r²SCAN+rVV10", "program": "our DFT code", "energy_above_hull_meV_per_atom": 106, "magnetic_order": "none"}, "notes_on_the_results": {"notes": ["Part of Pb 6p lies far down, among the s bands, which pull its lower mark down to −14.6 eV, and can pull its centre too, which comes out at −4.78 eV, so neither is given as a value.", "Part of In 5p lies far down, among the s bands, which pull its lower mark down to −14.3 eV, and can pull its centre too, which comes out at −3.60 eV, so neither is given as a value.", "The highest energy at which Cs 5p holds most of the states is −7.72 eV, with no empty range between that and the next filled states."]}, "run_times": {"this_property": ["Our DFT code, r²SCAN+rVV10 single point with density of states (7 atoms, 5×5×5 k-mesh, 10×10×10 k-mesh for the density of states): 31 s on 16 vCPUs (Intel Xeon)."]}}